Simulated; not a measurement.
{"formula": "Na3PaSn2Se6", "space_group": "C2/m", "property": "effective masses", "method": {"name": "r²SCAN+rVV10 without spin–orbit coupling or phonons, as the bare bands' conductivity masses, averaged over each edge's carriers at 300 K", "program": "The DFT code and BoltzTraP2 26.3.1"}, "notes": ["A carrier's mass is the harmonic mean over directions.", "The distance to the next band is the least at one k-point, among the states within 0.1 eV of the edge.", "A density-of-states mass gives the effective density of states at 300 K, and can lie under the conductivity mass where a band isn't parabolic.", "Values are capped at 50 mₑ. A heavier mass is only rough, and the interpolation's noise can make it far too light.", "In reality an actinide's 5f bands are much changed by spin–orbit coupling and by correlation, which are left out, so the figures for any edge that is made of them are only a rough guide.", "Coordinates of k are in the reciprocal axes of the conventional cell.", "The remaining notes are on the crystal's structure and ground state.", "Few compounds of Pa have been made, so a missing competing phase is likelier than usual.", "With spin–orbit coupling a gap in r²SCAN+rVV10 is usually too narrow, so it needn't be nearer the real one than the gap without."], "caution": "Some of these results are doubtful; see the notes after them.", "values": {"electron_mass_mₑ": "over 50", "electron_masses_by_direction_mₑ": {"at 13° from a": "over 50", "along b": "over 50", "at 13° from the normal to the ab plane": "over 50"}, "electron_density_of_states_mass_mₑ": 21, "effective_density_of_conduction_states_at_300_K_per_cm3": 2.4e+21, "conduction_bottom_at": "zone-boundary point k = (0, 1, 0.5)", "distance_to_the_next_conduction_band_eV": 0.08, "hole_mass_mₑ": 0.72, "hole_masses_by_direction_mₑ": {"along a": 0.47, "along b": 0.54, "normal to the ab plane": 6.5}, "hole_density_of_states_mass_mₑ": 2.6, "effective_density_of_valence_states_at_300_K_per_cm3": 1e+20, "valence_top_at": "zone-boundary point k = (0, 1, 0)", "distance_to_the_next_valence_band_eV": 0.44}, "structure": {"cell": {"a": 7.366, "b": 12.768, "c": 7.133, "beta": 110.26}, "sites": [["Na", "2a", 0, 0, 0], ["Na", "4g", 0, 0.3258, 0], ["Pa", "2d", 0, 0.5, 0.5], ["Sn", "4h", 0, 0.1651, 0.5], ["Se", "4i", 0.2648, 0, 0.7329], ["Se", "8j", 0.2352, 0.3432, 0.7347]], "relaxed_in": "r²SCAN+rVV10", "starting_structure": "a calculated one from the Alexandria database"}, "ground_state": {"method": "r²SCAN+rVV10", "program": "dft", "energy_above_hull_meV_per_atom": 2, "magnetic_order": "none"}, "notes_on_the_results": {"notes": ["Electrons, whose edge lies at the zone-boundary point k = (0, 1, 0.5): 55 mₑ at 13° from a, 69 along b and 220 at 13° from the normal to the ab plane, with a harmonic mean of 81. Their density-of-states mass, with all bands and valleys, is 20.7 mₑ. At the edge's own wavevector, the next band lies 0.13 eV higher. Among the states within 0.1 eV of the edge, that vertical distance falls to about 0.08 eV.", "The remaining notes are on the crystal's structure and ground state.", "At its size, the gap in r²SCAN+rVV10 is typically 20 to 40% too narrow, by our tests, and can be under half the real one."], "on_the_method": {"known_error": "We have no test on bands as narrow as its electrons', whose masses depend strongly on the functional, and whose real carriers often hop as small polarons."}}, "run_times": {"this_property": ["r²SCAN+rVV10 single point with band energies, 6 runs (12 atoms, 36 k-points): from 8 s (bands at 63 k-points) to 20 s (bands at 320 k-points) on 16 vCPUs (AMD EPYC), summing to 81 s.", "BoltzTraP2, band interpolation and Boltzmann transport (12 atoms, 7 bands, 703 irreducible k-points): 39 s on 4 vCPUs (AMD EPYC).", "Together these used 24 vCPU-minutes."]}}